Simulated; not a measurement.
{"series": "Guests making the same hops into vacancies of amorphous TiB₂, in which only the guest changes", "guest": "Y", "host": "amorphous TiB₂", "what": "One Y atom on a site of Ti, hopping into a vacancy of that site's element beside it. A real glass needn't diffuse by vacancies, which can close up, above all when it's warm.", "method": "Plane-wave PAW DFT in our DFT code, in neutral cells at the host's own lattice, with a Gaussian smearing of 0.1 eV and no vibrational terms. r²SCAN relaxed the atoms to about 0.025 eV/Å, and ran climbing-image elastic bands to 0.06, at the one k-point (¼, ¼, ¼) and without the program's default test that a top has only one unstable direction. Its energies are single points with a search for lower electronic states, on a shifted 2×2×2 mesh, with a smooth cutoff centred on 510 eV, and are extrapolated to no smearing. PBEsol and RPBE have the same structures, scaled to the host's volume in that functional, with no relaxation or search of their own, so a very low barrier can come out negative. They start from r²SCAN's state, or for a foreign guest from V to Ni afresh, with a moment on it.", "search": "The learned potential PET-MAD-S 1.6 tried 24 random vacancies, each with up to three of its nearest like atoms. 24 stayed open at both ends of a hop with a barrier, and each took its easiest such hop. r²SCAN ran 12 of them for the host's own atom, and these are among those that it confirmed. So they aren't a fair sample of all its sites, and probably favour that atom over a guest. A guest starts from that atom's band. The potential also relaxed three bowed paths for it, and r²SCAN ran the lowest that went another way, if that was about as low. Other neighbours' hops, and the vacancy's way back round the guest, weren't tried.", "definitions": "The substitution energy is that of exchanging a host atom for the guest, with both elements as reservoirs. It and the binding count from any lower state to which the host relaxed once its atom was put back (host_settled_by_eV). A vacancy's formation energy is against its own element too. The binding is positive where the guest makes the vacancy cheaper to form. The barrier is the path's top over its start. The activation over the host's own atom is the guest's barrier, less that atom's on the same hop and less the binding. An element's reference is its crystal, relaxed in each functional: hexagonal close-packed Y (μB an atom: 0.7 in r²SCAN, though the real metal is no magnet); hexagonal close-packed Ti. A rate is (kT/h) exp(−barrier/kT), with that prefactor assumed, for a guest that is already at the start. It ignores the hop back, and so is no rate of diffusion. Neighbours lie within 0.45 Å of the sum of the two covalent radii. Charges and volumes are Bader's, and are null where the program warned of unstable basins at or beside the guest, and for Be, whose charges proved erratic. Moments are Hirshfeld's, and in a host that is otherwise no magnet a small one on the cell alone may be an artefact. atoms_near lists those within 3.6 Å of the guest, by their x, y and z from it in Å. band is at the one k-point, and gives each image's distance of the guest from its start in Å, and its energy in eV. Of the other bands, an unfinished one was usually stopped as too high, so its top is no saddle, and one to no well ends under 0.05 eV below its top. band's_warnings are the program's own codes. estimated_change_at_a_relaxed_volume_eV comes from the pressures and the bulk modulus, and isn't included in any value.", "lab_check": "This sort of host hasn't been checked. In metallic glasses, changes between guests in the main method's mean activation over the host's own atom missed those in measured activation energies of diffusion by 105% of their size.", "known_errors": "Sites differ, and one guest's barriers in one host scatter by a median 60% of their mean. A missed path leaves a barrier too high. Twice as many bowed paths from another seed moved 48 barriers by a mean of 0.000 eV (0.0% of their mean size). Going from the one k-point to the mesh moved 1309 barriers of voids and vacancies by a mean of 0.05 eV (5% of their mean size), and a 3×3×3 mesh then moved 16 voids' barriers by a mean of 0.02 eV (1% of their mean size). VASP's r²SCAN, on the same structures, differed from 23 barriers by a mean of 0.005 eV (0.5% of their mean size). The test of a top's order left 13 voids' barriers unchanged, 12 of them in metallic glasses. Three more, in trial cells of nitrides, gave no comparison, as the repeat found a lower start. No larger cell was tried.", "the_host": {"cells": "3 periodic cells with no surface, chosen from four or five for a low energy and no strong Bragg peak, though so small a cell can be partly ordered or demixed. Learned potentials quenched them from the melt (NEP89, under 1 GPa, at about 100 and 500 K/ps). The learned PET-MAD-S 1.6 annealed each briefly and kept whichever of 450 or more local disturbances, swaps of unlike atoms among them, lowered it, and r²SCAN relaxed it to about zero stress. Such a glass can still settle further, and a deposited film can be more porous, less pure or crystalline.", "atoms_in_a_cell": {"B": 80, "Ti": 40}, "in_r²SCAN_without_spin": {"density_g_cm3": 4.17, "one_cell's_rough_bulk_modulus_GPa": 210, "states_at_the_Fermi_level_per_eV_and_atom": 0.28, "mean_Bader_charges_e": {"B": -0.72, "Ti": 1.43}}}, "over_the_hops": {"on_Ti_sites": {"substitution_energy_eV": {"count": 4, "mean": {"r²SCAN": 1.72, "PBEsol": 1.7, "RPBE": 1.64}, "r²SCAN's_range": [0.88, 2.56], "r²SCAN's_standard_error": 0.34, "methods'_agreement_beyond_0.05_eV": {"on_each_member's_sign": {"agree": 4, "disagree": 0}, "on_each_pair's_order": {"agree": 5, "disagree": 0, "too_close_to_tell": 1}}}, "binding_to_the_vacancy_eV": {"count": 3, "mean": {"r²SCAN": 0.62, "PBEsol": 0.61, "RPBE": 0.57}, "r²SCAN's_range": [0.1, 0.94], "r²SCAN's_standard_error": 0.26, "methods'_agreement_beyond_0.05_eV": {"on_each_member's_sign": {"agree": 3, "disagree": 0}, "on_each_pair's_order": {"agree": 3, "disagree": 0}}}, "barrier_eV": {"count": 4, "mean": {"r²SCAN": 1.07, "PBEsol": 1.05, "RPBE": 1.04}, "r²SCAN's_range": [0.79, 1.18], "r²SCAN's_standard_error": 0.09, "methods'_agreement_beyond_0.05_eV": {"on_each_member's_sign": {"agree": 4, "disagree": 0}, "on_each_pair's_order": {"agree": 3, "disagree": 0, "too_close_to_tell": 3}}}, "activation_over_the_host's_own_atom_eV": {"count": 3, "mean": {"r²SCAN": -1.31, "PBEsol": -1.38, "RPBE": -1.25}, "r²SCAN's_range": [-2.18, -0.44], "r²SCAN's_standard_error": 0.5, "methods'_agreement_beyond_0.05_eV": {"on_each_member's_sign": {"agree": 3, "disagree": 0}, "on_each_pair's_order": {"agree": 3, "disagree": 0}}}}}, "hops": [{"hop": 1, "cell": 2, "between_sites_of": "Ti", "no_binding": "Beside the vacancy the guest led to an arrangement that is lower for the host's own atom too, and that gain would count as binding.", "doubts": ["Some of these results are doubtful; see the notes after them."], "barrier_eV": {"r²SCAN": 1.18, "PBEsol": 1.27, "RPBE": 1.18}, "end_over_start_eV": {"r²SCAN": 1.18, "PBEsol": 1.24, "RPBE": 1.16}, "substitution_energy_eV": {"r²SCAN": 1.73, "PBEsol": 1.57, "RPBE": 1.64}, "barrier_of_the_host's_own_atom_eV": {"r²SCAN": 1.7, "PBEsol": 1.71, "RPBE": 1.64}, "vacancy's_formation_energy_with_no_guest_eV": {"r²SCAN": 2.41, "PBEsol": 2.81, "RPBE": 2.27}, "log10_of_the_hop's_rate_per_s": {"100 °C": {"r²SCAN": -3.1, "PBEsol": -4.3, "RPBE": -3.0, "spread": 1.3}, "400 °C": {"r²SCAN": 4.3, "PBEsol": 3.6, "RPBE": 4.3, "spread": 0.7}}, "in_r²SCAN": {"with_no_vacancy": {"distance_from_the_site_Å": 0.2, "neighbours": {"B": {"count": 11, "shortest_Å": 2.43, "mean_Å": 2.6}, "Ti": {"count": 8, "shortest_Å": 2.93, "mean_Å": 3.17}}, "charge_e": 1.51, "volume_Å³": 12.7, "moment_μB": 0.0, "cell's_moment_μB": 0.6}, "at_the_start": {"neighbours": {"B": {"count": 11, "shortest_Å": 2.34, "mean_Å": 2.61}, "Ti": {"count": 8, "shortest_Å": 3.08, "mean_Å": 3.34}}, "charge_e": 1.61, "volume_Å³": 13.2, "moment_μB": 0.0, "atoms_near": "B -1.48 0.99 -1.52; B 0.21 1.78 1.64; B 1.66 0.81 1.69; B 2.49 -0.19 0.34; B -0.63 -1.62 1.85; B 0.28 -2.47 0.57; B 1.89 -1.79 -0.09; B -2.19 -0.69 -1.36; B -1.78 2.12 -0.23; B 1.52 2.33 0.71; B 2.45 1.40 -0.62; Ti -1.97 -2.36 0.06; Ti 0.71 2.04 -2.26; Ti 0.11 0.15 3.18; Ti 1.73 -1.64 2.20; Ti 0.69 -2.65 -1.88; Ti -0.63 -0.40 -3.26; Ti 2.88 -0.34 -2.09"}, "at_the_top": {"neighbours": {"B": {"count": 12, "shortest_Å": 2.37, "mean_Å": 2.69}, "Ti": {"count": 6, "shortest_Å": 2.74, "mean_Å": 3.3}}, "charge_e": 1.63, "volume_Å³": 13.2, "moment_μB": 0.0, "atoms_near": "B -0.10 0.83 -2.22; B 0.77 -1.85 1.28; B -0.56 2.10 -1.12; B 1.49 1.73 0.91; B -0.89 -0.83 -2.15; B -1.92 1.81 -0.01; Ti -0.68 -2.55 -0.72; B -1.01 -2.10 1.49; B -2.41 -1.02 -1.09; Ti 1.47 0.07 2.55; B 1.56 -2.52 -0.16; B -2.44 -1.58 0.60; Ti -0.46 2.38 1.74; B -2.99 0.35 -0.17; B 2.82 0.69 0.87; B -2.51 1.29 1.66; Ti -2.40 0.89 -2.42; B 0.15 -1.99 2.97; B 2.79 2.25 -0.05; B 3.55 -0.22 -0.52"}, "moving_most_across_the_top": "the guest", "at_the_end": {"neighbours": {"B": {"count": 12, "shortest_Å": 2.39, "mean_Å": 2.65}, "Ti": {"count": 6, "shortest_Å": 2.74, "mean_Å": 3.27}}, "charge_e": 1.61, "volume_Å³": 12.9, "moment_μB": 0.0}, "jump_Å": 1.79, "neighbours_left_behind": 9, "other_atoms_that_moved_over_1_Å": [], "band": [[0.0, 0.0], [0.2, 0.1], [0.4, 0.38], [0.7, 0.82], [0.9, 1.09], [1.3], [1.5, 1.28], [1.8]], "moved_with_spin": false, "rise_in_the_cell's_pressure_from_start_to_top_GPa": 0.54, "estimated_change_at_a_relaxed_volume_eV": {"barrier": -0.01}}, "notes_on_the_results": {"doubts": ["The end lies under 0.05 eV below the top, on the band or in the single points, so the guest may fall straight back.", "At the start, a host atom lies over 1 Å from its place in the hop of the host's own atom.", "At the end, a host atom lies over 1 Å from its place in the hop of the host's own atom."]}}, {"hop": 2, "cell": 2, "between_sites_of": "Ti", "barrier_eV": {"r²SCAN": 1.15, "PBEsol": 1.13, "RPBE": 1.15}, "end_over_start_eV": {"r²SCAN": -1.9, "PBEsol": -1.92, "RPBE": -1.7}, "substitution_energy_eV": {"r²SCAN": 0.88, "PBEsol": 0.85, "RPBE": 0.85}, "binding_to_the_vacancy_eV": {"r²SCAN": 0.1, "PBEsol": 0.07, "RPBE": 0.09}, "activation_over_the_host's_own_atom_eV": {"r²SCAN": -0.44, "PBEsol": -0.41, "RPBE": -0.43}, "barrier_of_the_host's_own_atom_eV": {"r²SCAN": 1.49, "PBEsol": 1.47, "RPBE": 1.5}, "vacancy's_formation_energy_with_no_guest_eV": {"r²SCAN": 3.32, "PBEsol": 3.61, "RPBE": 3.05}, "log10_of_the_hop's_rate_per_s": {"100 °C": {"r²SCAN": -2.7, "PBEsol": -2.4, "RPBE": -2.7, "spread": 0.3}, "400 °C": {"r²SCAN": 4.5, "PBEsol": 4.7, "RPBE": 4.5, "spread": 0.2}}, "in_r²SCAN": {"with_no_vacancy": {"distance_from_the_site_Å": 0.2, "neighbours": {"B": {"count": 12, "shortest_Å": 2.46, "mean_Å": 2.72}, "Ti": {"count": 8, "shortest_Å": 2.87, "mean_Å": 3.21}}, "charge_e": 1.52, "volume_Å³": 13.3, "moment_μB": 0.0, "cell's_moment_μB": 0.4}, "at_the_start": {"neighbours": {"B": {"count": 12, "shortest_Å": 2.5, "mean_Å": 2.75}, "Ti": {"count": 7, "shortest_Å": 2.86, "mean_Å": 3.21}}, "charge_e": 1.56, "volume_Å³": 13.5, "moment_μB": 0.0}, "at_the_top": {"neighbours": {"B": {"count": 10, "shortest_Å": 2.31, "mean_Å": 2.73}, "Ti": {"count": 6, "shortest_Å": 2.93, "mean_Å": 3.26}}, "charge_e": 1.65, "volume_Å³": 14.4, "moment_μB": 0.0, "atoms_near": "B 0.19 -0.25 -2.29; B 0.63 0.79 2.11; B 1.54 1.79 -0.44; B -0.09 -1.80 -1.66; B 0.62 -0.85 2.55; B -2.68 0.28 0.80; B 2.11 1.48 1.17; Ti -1.61 -0.89 2.28; B -2.71 1.12 -0.67; Ti -2.57 -1.08 -1.21; B 2.93 0.92 -0.78; B 0.11 -2.41 2.08; Ti 0.47 3.05 1.15; Ti 1.63 1.42 -2.63; Ti -1.13 -3.21 0.30; B -0.43 1.87 2.87; Ti -1.73 0.94 -2.87; B -0.84 -1.25 -3.15; B 0.97 3.16 -1.23; B 0.91 -3.11 -1.40"}, "moving_most_across_the_top": "the guest", "at_the_end": {"neighbours": {"B": {"count": 12, "shortest_Å": 2.45, "mean_Å": 2.66}, "Ti": {"count": 8, "shortest_Å": 3.41, "mean_Å": 3.58}}, "charge_e": 1.74, "volume_Å³": 13.9, "moment_μB": 0.0}, "jump_Å": 3.59, "neighbours_left_behind": 14, "other_atoms_that_moved_over_1_Å": [], "band": [[0.0, 0.0], [0.1, 0.32], [0.4, 0.72], [0.6, 0.98], [1.1, 1.12], [1.7], [2.4, 0.64], [3.0, -0.84], [3.6, -1.76], [3.6, -1.81], [3.6, -1.9]], "moved_with_spin": false, "rise_in_the_cell's_pressure_from_start_to_top_GPa": -0.12, "estimated_change_at_a_relaxed_volume_eV": {"barrier": 0.01}}}, {"hop": 3, "cell": 3, "between_sites_of": "Ti", "barrier_eV": {"r²SCAN": 1.13, "PBEsol": 1.01, "RPBE": 1.06}, "end_over_start_eV": {"r²SCAN": -0.02, "PBEsol": -0.28, "RPBE": -0.11}, "substitution_energy_eV": {"r²SCAN": 1.71, "PBEsol": 1.92, "RPBE": 1.67}, "binding_to_the_vacancy_eV": {"r²SCAN": 0.94, "PBEsol": 1.06, "RPBE": 0.88}, "activation_over_the_host's_own_atom_eV": {"r²SCAN": -1.32, "PBEsol": -1.57, "RPBE": -1.28}, "barrier_of_the_host's_own_atom_eV": {"r²SCAN": 1.51, "PBEsol": 1.51, "RPBE": 1.46}, "vacancy's_formation_energy_with_no_guest_eV": {"r²SCAN": 3.97, "PBEsol": 4.35, "RPBE": 3.72}, "log10_of_the_hop's_rate_per_s": {"100 °C": {"r²SCAN": -2.4, "PBEsol": -0.7, "RPBE": -1.4, "spread": 1.7}, "400 °C": {"r²SCAN": 4.7, "PBEsol": 5.6, "RPBE": 5.2, "spread": 0.9}}, "in_r²SCAN": {"with_no_vacancy": {"distance_from_the_site_Å": 0.5, "neighbours": {"B": {"count": 11, "shortest_Å": 2.42, "mean_Å": 2.67}, "Ti": {"count": 9, "shortest_Å": 2.93, "mean_Å": 3.36}}, "charge_e": 1.59, "volume_Å³": 12.9, "moment_μB": 0.0}, "at_the_start": {"neighbours": {"B": {"count": 12, "shortest_Å": 2.38, "mean_Å": 2.67}, "Ti": {"count": 8, "shortest_Å": 3.17, "mean_Å": 3.48}}, "charge_e": 1.69, "volume_Å³": 13.1, "moment_μB": 0.0, "atoms_near": "B -1.18 1.73 -1.14; B 1.91 0.11 1.43; B 1.30 0.43 -2.03; B -2.22 0.42 -1.02; B 1.22 -1.40 1.81; B -2.19 -1.24 -0.63; B 0.02 1.38 -2.34; B -1.14 -0.13 2.50; B -0.60 1.47 2.25; B 1.54 -1.31 -1.98; B 1.15 1.76 2.01; B -0.89 3.04 -0.08; Ti -1.38 -2.42 1.50; Ti 1.69 -2.71 0.01; Ti 3.11 0.13 -0.71; Ti -3.01 0.28 1.24; B -1.98 -1.12 -2.38; B -1.73 2.52 1.31; Ti -0.19 -2.78 -2.15"}, "at_the_top": {"neighbours": {"B": {"count": 13, "shortest_Å": 2.32, "mean_Å": 2.65}, "Ti": {"count": 8, "shortest_Å": 3.04, "mean_Å": 3.58}}, "charge_e": 1.72, "volume_Å³": 13.0, "moment_μB": 0.0, "atoms_near": "B -1.84 0.49 -1.32; B 0.63 0.74 2.14; B 1.33 -1.65 1.09; B 0.68 -0.90 -2.16; B -1.61 1.87 -0.19; B -1.10 0.26 2.23; B -0.59 0.10 -2.48; B 2.02 -0.22 1.72; B 1.35 2.15 1.35; B -0.05 -2.48 1.53; B -2.31 1.32 1.27; B -2.52 -0.99 -1.25; Ti 2.63 -1.24 -0.87; B -1.41 -1.53 2.27; B 2.36 2.38 0.00; Ti -0.77 2.57 2.21; B 2.99 1.36 -1.19; Ti -1.43 2.28 -2.30; B 1.00 -2.62 -2.18"}, "moving_most_across_the_top": "the guest", "at_the_end": {"neighbours": {"B": {"count": 13, "shortest_Å": 2.42, "mean_Å": 2.64}, "Ti": {"count": 7, "shortest_Å": 2.99, "mean_Å": 3.37}}, "charge_e": 1.62, "volume_Å³": 12.7, "moment_μB": 0.0}, "jump_Å": 2.35, "neighbours_left_behind": 11, "other_atoms_that_moved_over_1_Å": [], "band": [[0.0, 0.0], [0.1, 0.1], [0.3, 0.39], [0.7, 0.79], [1.4, 1.22], [1.9, 0.79], [2.3, 0.23], [2.4, 0.04]], "moved_with_spin": false, "rise_in_the_cell's_pressure_from_start_to_top_GPa": -0.15, "estimated_change_at_a_relaxed_volume_eV": {"barrier": 0.01}}}, {"hop": 4, "cell": 3, "between_sites_of": "Ti", "barrier_eV": {"r²SCAN": 0.79, "PBEsol": 0.8, "RPBE": 0.78}, "end_over_start_eV": {"r²SCAN": 0.06, "PBEsol": 0.22, "RPBE": 0.11}, "substitution_energy_eV": {"r²SCAN": 2.56, "PBEsol": 2.46, "RPBE": 2.39}, "binding_to_the_vacancy_eV": {"r²SCAN": 0.81, "PBEsol": 0.7, "RPBE": 0.73}, "activation_over_the_host's_own_atom_eV": {"r²SCAN": -2.18, "PBEsol": -2.15, "RPBE": -2.03}, "barrier_of_the_host's_own_atom_eV": {"r²SCAN": 2.16, "PBEsol": 2.25, "RPBE": 2.08}, "vacancy's_formation_energy_with_no_guest_eV": {"r²SCAN": 3.67, "PBEsol": 3.9, "RPBE": 3.43}, "log10_of_the_hop's_rate_per_s": {"100 °C": {"r²SCAN": 2.2, "PBEsol": 2.1, "RPBE": 2.4, "spread": 0.3}, "400 °C": {"r²SCAN": 7.2, "PBEsol": 7.2, "RPBE": 7.3, "spread": 0.1}}, "in_r²SCAN": {"with_no_vacancy": {"distance_from_the_site_Å": 0.1, "neighbours": {"B": {"count": 9, "shortest_Å": 2.37, "mean_Å": 2.51}, "Ti": {"count": 9, "shortest_Å": 2.75, "mean_Å": 3.18}}, "charge_e": 1.46, "volume_Å³": 12.4, "moment_μB": 0.0}, "at_the_start": {"neighbours": {"B": {"count": 10, "shortest_Å": 2.4, "mean_Å": 2.58}, "Ti": {"count": 8, "shortest_Å": 2.79, "mean_Å": 3.26}}, "charge_e": 1.55, "volume_Å³": 13.0, "moment_μB": 0.0, "atoms_near": "B -0.49 -1.31 1.95; B 2.02 1.30 -0.09; B -0.99 -2.23 0.56; B -0.15 -0.23 -2.51; B -1.71 0.27 -1.85; B -2.00 1.45 -0.64; B -1.97 1.23 1.19; B 0.87 -1.53 -1.98; B 0.45 -2.55 -0.59; Ti 1.94 0.16 2.00; B -1.32 2.58 0.53; Ti 0.04 2.28 -2.03; Ti -1.45 -2.10 -1.76; Ti 2.06 0.43 -2.38; Ti -3.08 -0.77 0.57; B 1.42 2.90 0.02; Ti 2.71 -2.18 -0.73"}, "at_the_top": {"neighbours": {"B": {"count": 10, "shortest_Å": 2.27, "mean_Å": 2.68}, "Ti": {"count": 8, "shortest_Å": 2.86, "mean_Å": 3.4}}, "charge_e": null, "moment_μB": 0.0, "atoms_near": "B -2.04 0.04 1.00; B 2.25 -0.21 -0.83; B -1.79 1.63 0.55; B 1.81 1.53 -0.80; B 0.46 2.44 -1.07; B -2.33 -0.32 -1.47; B -0.59 2.72 0.30; Ti 1.99 -1.66 1.20; B -0.28 -2.63 1.11; B 1.04 -0.10 2.74; Ti 0.47 0.86 -2.78; B -1.39 -1.20 -2.45; Ti -1.16 -1.25 2.70; Ti -1.71 2.25 -1.71; B 1.89 1.36 2.37; B 0.14 -1.66 -3.07; Ti -2.77 -2.16 -0.03"}, "moving_most_across_the_top": "the guest", "at_the_end": {"neighbours": {"B": {"count": 11, "shortest_Å": 2.36, "mean_Å": 2.66}, "Ti": {"count": 7, "shortest_Å": 2.84, "mean_Å": 3.29}}, "charge_e": 1.61, "volume_Å³": 13.1, "moment_μB": 0.0}, "jump_Å": 2.55, "neighbours_left_behind": 10, "other_atoms_that_moved_over_1_Å": [], "band": [[0.0, 0.0], [0.1, 0.19], [0.4, 0.54], [1.1, 0.2], [1.7], [2.3, 0.26], [2.5, 0.11]], "moved_with_spin": false, "rise_in_the_cell's_pressure_from_start_to_top_GPa": 0.23, "estimated_change_at_a_relaxed_volume_eV": {"barrier": -0.01}}}], "run_times": ["r²SCAN relaxations and elastic bands in our DFT code, for a hop into a vacancy, 4 runs (119 atoms): 24 to 36 s each on one H200.", "searches for lower electronic states, and single points in r²SCAN, PBEsol and RPBE, in our DFT code, 6 runs (119 to 120 atoms): 23 to 74 s each on one H200.", "a search for paths on the learned potential PET-MAD-S 1.6, 4 runs (119 atoms): 715 to 1,338 s each on 4 vCPUs (AMD EPYC).", "r²SCAN relaxations and elastic bands in our DFT code, for a hop into a vacancy, 4 runs (119 atoms): 25 to 28 s each on one H100.", "searches for lower electronic states, and single points in r²SCAN, PBEsol and RPBE, in our DFT code, 9 runs (119 to 120 atoms): 22 to 79 s each on one H100.", "r²SCAN relaxations in our DFT code, of a guest on the host's site, 4 runs (120 atoms): 74 to 137 s each on 8 vCPUs (AMD EPYC 9755).", "r²SCAN relaxation of an element's crystal in our DFT code, 2 runs (2 atoms): 12 to 22 s each on 8 vCPUs (AMD EPYC).", "PBEsol relaxation of an element's crystal in our DFT code, 2 runs (2 atoms): 8 to 14 s each on 8 vCPUs (AMD EPYC).", "RPBE relaxation of an element's crystal in our DFT code, 2 runs (2 atoms): 8 to 13 s each on 8 vCPUs (AMD EPYC)."]}